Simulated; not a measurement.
{"formula": "TlUTe2Cl", "space_group": "P2_1/m", "property": "refractive index and optical absorption", "method": {"name": "r²SCAN+rVV10 by independent particles, moved to HSE06's gap, without excitons, local fields, phonons or spin–orbit coupling", "program": "dft", "known_error": "We have no test on magnets, and in our tests on 54 other crystals with direct gaps over 1.2 eV, it missed the refractive index measured below the gap by 3% on average."}, "notes": ["Spin–orbit coupling, which is left out, splits a partly filled f shell, and may change the gap and this spectrum markedly.", "The onsets share the error of HSE06's gap. We have no test on such magnets, and in our tests on four magnetic dioxides of actinides HSE06 missed the measured gap by 0.3 eV on average.", "Coordinates of k are in the reciprocal axes of the conventional cell.", "The remaining notes are on the crystal's structure and ground state.", "A partly filled 5f shell has several states in r²SCAN, and a calculation can end in one that is up to 0.1 eV per atom above the lowest, with another gap and another ranking of the magnetic orders.", "The ground state's moments on uranium are the spins alone, without the orbital moments that spin–orbit coupling brings. The real moments on uranium, and their order, may be quite different, or they may vanish.", "r²SCAN puts the filled 5f levels of uranium too high and the empty ones too low, so the real gap may be much wider than r²SCAN's.", "r²SCAN+rVV10 can choose the wrong magnetic order, or give one to a crystal that really has none."], "caution": "Some of these results are doubtful; see the notes after them.", "values": {"refractive_index_at_long_wavelengths": 2.64, "electronic_permittivity": 6.95, "refractive_index_at_589_nm": 2.9, "refractive_index_at_589_nm_by_polarisation": {"nearly perpendicular to the bc plane": 2.59, "along b": 3.05, "at 5° from c": 3.03}, "birefringence_at_long_wavelengths": 0.422, "birefringence_at_589_nm": 0.455, "abbe_number": null, "onset_of_direct_absorption_at_1_per_μm_eV": 1.82, "onset_above_band_gap_eV": 0.14, "onset_of_direct_absorption_at_10_per_μm_eV": 2.61, "direct_absorption_at_589_nm_per_μm": 4.6, "efficiency_of_an_ideal_solar_cell_0.5_μm_thick_by_direct_absorption_percent": 22.8}, "structure": {"cell": {"a": 9.025, "b": 4.451, "c": 9.327, "beta": 107.03}, "sites": [["Tl", "2e", 0.2564, 0.25, 0.1915], ["U", "2e", 0.1714, 0.25, 0.6875], ["Te", "2e", 0.8126, 0.25, 0.5419], ["Te", "2e", 0.87, 0.25, 0.1081], ["Cl", "2e", 0.4649, 0.25, 0.8052]], "relaxed_in": "r²SCAN+rVV10", "starting_structure": "a calculated one from the Alexandria database"}, "ground_state": {"method": "r²SCAN+rVV10", "program": "dft", "energy_above_hull_meV_per_atom": 82, "magnetic_order": "antiferromagnetic"}, "notes_on_the_results": {"notes": ["Every transition is moved up by 1.18 eV, which makes the least direct gap 1.81 eV, as in HSE06. The band gap in HSE06 is 1.68 eV, and without phonons nothing is absorbed between the two.", "The transition across r²SCAN+rVV10's least direct gap, at the zone-boundary point k = (0, 0, 0.5), is weak: its Kane energy 2|p|²/m is 0.04 eV, as a mean over polarisations. The first transition at that point whose mean Kane energy is 1 eV or more lies 2.44 eV higher.", "Some polarisation reaches 1 per μm at 1.81 eV, and at 2.25 eV all of them do, a spread of 0.44 eV. The first polarisation lies along b and the last nearly perpendicular to the bc plane, 90° apart.", "Up to 9 eV, the mean ε₂, smoothed by 0.1 eV, has a peak of 10 at 5.7 eV.", "Light of 589 nm lies above the direct gap, so the index there is the real part of a complex one, which we haven't tested and which can change fast with the wavelength. The mean index rises by 0.4016 from 656 to 486 nm, for an Abbe number of 4.7, which doesn't count, since the crystal absorbs at or near those wavelengths.", "Sunlight (AM1.5G) offers 23.1 mA/cm² above the band gap of 1.68 eV, of which a film 500 nm thick on a mirror, with no reflection at its front, absorbs 18.1 by direct transitions. With only the radiative loss of a perfect absorber with that gap, a film's efficiency would be 22.8%. That is as uncertain as the absorption near the edge.", "The shift exceeds the gap that it corrects, so the strength of the absorption near the edge is uncertain. Where that absorption is strong, the index is uncertain too, even at long wavelengths. In a magnet one shift for all transitions is crude, and those within an ion's own shell, which colour many such crystals, are missing. With Tl and uranium, spin–orbit coupling could lower the edge by anything from almost nothing to about 1.2 eV, and no value from this spectrum is corrected for that. If p, d or f levels of Tl, uranium and Te form a band edge, spin–orbit coupling mixes them, which can brighten a weak or forbidden transition, though not one that parity forbids, and can shrink the spread between polarisations. r²SCAN+rVV10 misplaces the f levels of uranium, so the transitions from or to them are unreliable.", "The remaining notes are on the crystal's structure and ground state.", "The crystal's relaxation moved far from the starting structure."]}, "run_times": {"this_property": ["HSE06 single point with band energies, 2 runs (10 atoms, 30 k-points, bands at 8 k-points, spin-polarised): 8.5 to 39 min each on 16 vCPUs.", "PBEsol+U single point, 2 runs (10 atoms, 8 k-points, spin-polarised): 39 to 52 s each on 4 vCPUs (Intel Xeon).", "PBEsol+U search for the lowest filling of the orbitals (10 atoms, 8 k-points, spin-polarised, light settings): 3.4 min on 4 vCPUs (Intel Xeon).", "r²SCAN+rVV10 single point with independent-particle optics, 2 runs (10 atoms, 120 k-points, spin-polarised): 6.3 min (1 k-point for the optics, 42 empty bands) and 33 min (86 empty bands, k·p interpolation between the k-points) on 16 vCPUs (AMD EPYC).", "Together these used 23 vCPU-hours."]}}